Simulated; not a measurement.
{"formula": "MgRhTe", "space_group": "F-43m", "property": "optical response and colour of a metal", "method": {"name": "r²SCAN", "program": "dft", "known_error": "In our tests on 21 metals, its reflectance near 633 nm missed the measured one by 4 percentage points in the median, but by 19 to 28 in copper, TiN and AuAl₂, and in an earlier test by 38 in VN."}, "notes": ["The spectrum is that of independent particles, without local fields or spin–orbit coupling. The free electrons' damping isn't calculated, but taken as 0.1 eV. The transitions between bands are smeared by 0.1 eV, and their lifetimes, which would smooth peaks and dips, are left out.", "A reflectance is a flat surface's at normal incidence, and the colour is that of its mirror reflection in daylight. They and ε are means over polarisations. The film is free-standing and has that mean ε, and the sunlight is AM1.5G. The sphere is far smaller than the wavelength, and a value for a range is a mean over photon energy. The dip is the lowest clear local minimum from 390 to 750 nm, and its place is only rough.", "The lowest plasmon is taken as the first energy at which ε₁ rises through zero with an ε₂ under 2, or under 5 if that zero is sharp. The strongest peak of energy loss can lie far higher. Over 8 eV ε₁ often grazes zero, so the plasmon can be many eV wide, and another zero could have counted. Its energy hasn't been tested against measurement."], "values": {"unscreened_plasma_energy_of_free_electrons_eV": 5.11, "lowest_plasmon_eV": 17.42, "interband_onset_eV": null, "reflectance_percent": {"450 nm": 26, "550 nm": 24, "633 nm": 26, "650 nm": 25}, "permittivity_at_633_nm": {"ε1": 2.5, "ε2": 5.4}, "dip_in_reflectance": {"wavelength_nm": 700, "reflectance_percent": 22}, "interband_ε2": {"0.5 eV": 26, "0.75 eV": 6.7, "1 eV": 3.9, "1.25 eV": 2.7, "1.5 eV": 2.0, "2 eV": 5.2, "3 eV": 5.3, "5 eV": 11}, "colour_CIELAB": {"L*": 57, "a*": 1, "b*": -1, "C*": 1}, "sunlight_absorbed_by_an_opaque_piece_percent": 51, "daylight_through_a_10_nm_film_percent": 59, "absorption_of_a_small_sphere_in_water_um2_per_um3": {"400 to 700 nm": 17, "700 to 1350 nm": 20}, "mean_interband_ε2_from_800_to_2500_nm": 5.8}, "structure": {"cell": {"a": 6.218}, "sites": [["Mg", "4a", 0, 0, 0], ["Rh", "4c", 0.25, 0.25, 0.25], ["Te", "4b", 0.5, 0.5, 0.5]], "relaxed_in": "r²SCAN", "starting_structure": "a calculated one from the Alexandria database"}, "ground_state": {"method": "r²SCAN", "program": "dft", "energy_above_hull_meV_per_atom": 107, "magnetic_order": "none"}, "notes_on_the_results": {"notes": ["The mean ε₁ first rises through zero at 1.67 eV, but with an ε₂ of 3.3 that is too damped to count as a plasmon. With such a loss a zero counts only if its width is under a fifth of its energy, and this one's width is 0.38 eV. The lowest zero that is sharp, or has little loss, is the plasmon at 17.42 eV.", "Up to 8 eV, the mean ε₂ of the transitions between bands has local peaks of 7.9 at 3.8 eV, 14 at 4.8 eV and 12 at 7.0 eV. It is already over 1 at 0.3 eV, the lowest energy that is looked at, so no onset is given. A clear window, in which it stays under 1 just above the plasmon, is looked for only where the plasmon lies under 5 eV.", "Between 0.5 and 5 eV, a small sphere of it in water absorbs with its most prominent peak at 1.51 eV, where its cross-section for each volume is 59 μm² per μm³ and ε is −3.4 + 2.7i. The sphere's plasmon needs ε₁ near −3.5 and a small ε₂."]}, "run_times": {"this_property": ["r²SCAN single point with independent-particle optics (3 atoms, 1,024 k-points, 46 bands, k·p interpolation between the k-points): 18 s on 4 vCPUs (AMD EPYC)."]}}